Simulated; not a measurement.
{"material": "amorphous Ta₈₀Ge₂₀ oxide", "family": "optical oxide films and glasses", "design": {"base": "Ta", "second": "Ge", "second_percent": 20, "third": null, "third_percent": 0, "fourth": null, "fourth_percent": 0}, "nominal_atomic_percent": {"Ge": 5.88, "O": 70.59, "Ta": 23.53}, "method": "One cell of this glass, which learned potentials quenched from the melt and DFT then relaxed. One cell's values scatter about the glass's. Springs kept the hot anions from pairing. So fast a quench leaves more disorder than a real glass has, and the composition may really crystallise or unmix. VASP then calculated the cells in r²SCAN+rVV10 at one k-point, without spin. A learned potential proposes how the ions follow a strain or a field, and directions in which it slides are pinned. That can leave one cell's modulus a fifth too high. The moduli are Voigt's averages, an upper bound. Neighbours are counted within 1.32 times the cation's usual distance to its three nearest anions, and their means are over the cations. The mean bond length averages each kind of bond's median. The formation energy is from the elements' crystals and molecules, with no correction. The electrons' responses are plain r²SCAN's. The spectrum is of independent electrons on a finer mesh, with the empty bands raised by HSE06's shift. Tauc's line is fitted where α is 30,000 to 200,000 per cm, and no gap is given where it ends well below the cells' lowest transitions. The index is at 633 nm, from ε∞ in a finite field, with that spectrum's dispersion.", "check_against_measurements": {"summary": "Against measurements on dense films and bulk glasses of oxides and oxynitrides, this method's mean error, and its root-mean-square error in a change, were: density 1% low and 5% (45 cases); Young's modulus 18% low and 21% (29 cases); index 1% high and 3% (34 cases); dielectric constant κ 3% low and 37% (76 cases); Tauc gap 13% low and 23% (31 cases, and 1 with no value). Over amorphous materials of all sorts, they were 1% high and 2% for 50 bond lengths, and 1% high and 13% for 53 coordination numbers. No formation energy or thermal conductivity was compared.", "properties": {"density": {"bar": "met", "least_change_taken_as_resolved": "12%"}, "Young's modulus": {"bar": "missed, with an error in a change of 21% (23% among films), against a bar of 11% and 64% for predicting no change", "least_change_taken_as_resolved": "26%"}, "refractive index": {"bar": "missed, with an error in a change of 4.1% among films, against a bar of 3.5% and 19% for predicting no change", "least_change_taken_as_resolved": "7%"}, "dielectric constant κ": {"bar": "missed, with an error in a change of 37% (45% among films), against a bar of 15% and 90% for predicting no change", "least_change_taken_as_resolved": "57%"}, "Tauc gap": {"bar": "missed, with an error in a change of 23%, against a bar of 9% and 39% for predicting no change", "least_change_taken_as_resolved": "26%"}, "mean bond length": {"bar": "missed, with an error in a change of 2.7% among films, against a bar of 2% and 22% for predicting no change", "least_change_taken_as_resolved": "4%"}, "mean coordination number": {"bar": "missed, with an error in a change of 13% (15% among films), against a bar of 10% and 69% for predicting no change", "least_change_taken_as_resolved": "17%"}}}, "atoms_in_the_cell": {"Ge": 6, "O": 72, "Ta": 24}, "density_g_per_cm3": 6.551, "youngs_modulus_gpa": 84.222, "mean_coordination": 5.233, "mean_bond_length_angstrom": 1.919, "formation_energy_ev_per_atom": -2.792, "bulk_modulus_gpa": 50.994, "shear_modulus_gpa": 34.384, "failures": [], "structure_from_the_learned_potential": {"cubic_cell_side_angstrom": 11.503, "positions_angstrom": {"Ge": [[7.08, 10.054, 2.412], [10.586, 11.35, 5.846], [5.145, 0.179, 4.055], [1.966, 8.574, 2.098], [9.167, 2.242, 4.72], [2.879, 2.1, 8.751]], "O": [[6.815, 8.681, 9.113], [0.085, 0.131, 4.467], [7.554, 10.688, 7.438], [4.923, 10.719, 7.683], [3.788, 2.484, 0.914], [6.453, 8.927, 5.638], [1.928, 0.664, 8.857], [7.223, 0.258, 9.946], [4.767, 10.435, 10.33], [7.943, 11.469, 1.99], [11.416, 5.549, 10.232], [9.7, 1.615, 0.301], [3.969, 8.537, 5.042], [9.481, 2.06, 3.053], [8.621, 6.591, 10.021], [6.798, 5.789, 4.495], [3.908, 11.249, 5.18], [8.153, 9.287, 3.609], [3.952, 5.225, 7.961], [1.554, 7.057, 2.725], [5.418, 7.257, 3.024], [2.942, 11.232, 0.426], [8.052, 4.171, 2.611], [10.268, 7.569, 4.685], [0.349, 5.071, 4.417], [2.278, 9.454, 9.427], [11.275, 0.239, 7.344], [5.906, 0.547, 0.626], [9.057, 0.61, 5.446], [2.037, 10.102, 6.856], [10.492, 9.201, 2.135], [6.663, 8.966, 1.036], [8.757, 7.671, 7.441], [0.116, 11.425, 1.349], [5.772, 6.289, 9.468], [5.562, 3.928, 6.268], [4.11, 8.14, 7.644], [10.991, 4.097, 8.003], [9.209, 4.69, 0.298], [3.146, 3.5, 4.601], [1.676, 4.621, 6.832], [4.84, 1.681, 3.32], [11.325, 9.067, 7.777], [2.287, 4.444, 2.212], [7.749, 4.933, 7.99], [8.087, 6.903, 2.332], [5.14, 4.322, 2.717], [9.099, 10.587, 11.423], [10.408, 8.151, 11.216], [1.936, 9.976, 3.141], [7.525, 2.532, 0.703], [9.291, 5.185, 5.837], [6.698, 0.154, 4.882], [7.798, 3.071, 5.348], [9.714, 9.787, 5.822], [4.074, 5.95, 5.373], [4.285, 1.763, 9.744], [11.118, 3.881, 1.887], [4.212, 7.8, 10.829], [1.978, 3.487, 9.413], [6.023, 6.033, 0.81], [2.133, 6.492, 9.26], [6.371, 6.587, 6.727], [1.392, 9.035, 0.484], [3.652, 8.685, 1.516], [10.644, 6.486, 1.801], [3.403, 2.487, 7.169], [11.488, 10.607, 10.098], [11.419, 6.434, 7.084], [5.437, 10.337, 2.954], [10.634, 2.804, 5.522], [2.141, 1.604, 2.846]], "Ta": [[3.637, 4.185, 6.278], [1.075, 4.956, 8.692], [3.988, 6.807, 8.902], [3.778, 9.814, 6.441], [0.889, 10.604, 8.464], [0.656, 5.255, 2.622], [3.169, 9.514, 11.002], [10.055, 6.26, 11.222], [7.911, 0.747, 0.219], [7.372, 6.74, 8.622], [9.599, 7.808, 2.961], [5.362, 7.221, 5.11], [6.303, 10.434, 8.965], [5.306, 7.703, 1.145], [4.291, 0.99, 11.468], [10.38, 7.92, 6.666], [7.71, 10.278, 5.653], [6.733, 5.393, 2.577], [9.312, 3.109, 1.399], [1.081, 0.131, 2.882], [11.004, 4.562, 6.141], [10.755, 9.942, 0.235], [7.266, 4.725, 6.174], [3.649, 3.118, 2.779]]}}, "structure_relaxed_by_dft": {"cubic_cell_side_angstrom": 11.455, "positions_angstrom": {"Ge": [[7.067, 10.004, 2.399], [10.554, 11.313, 5.838], [5.131, 0.19, 4.012], [1.968, 8.561, 2.139], [9.1, 2.218, 4.679], [2.91, 2.086, 8.712]], "O": [[6.73, 8.653, 9.076], [0.113, 0.159, 4.478], [7.526, 10.66, 7.418], [4.864, 10.672, 7.652], [3.801, 2.475, 0.857], [6.339, 8.943, 5.624], [1.966, 0.643, 8.841], [7.161, 0.308, 9.914], [4.729, 10.425, 10.314], [7.963, 11.418, 2.02], [11.341, 5.496, 10.192], [9.652, 1.646, 0.234], [3.899, 8.504, 4.943], [9.496, 2.012, 3.025], [8.563, 6.599, 9.989], [6.777, 5.787, 4.476], [3.88, 11.232, 5.133], [8.112, 9.211, 3.627], [3.871, 5.205, 7.914], [1.54, 7.054, 2.787], [5.435, 7.236, 2.995], [2.923, 11.194, 0.461], [8.087, 4.157, 2.681], [10.266, 7.517, 4.682], [0.353, 5.002, 4.403], [2.27, 9.377, 9.388], [11.219, 0.258, 7.35], [5.896, 0.495, 0.692], [9.011, 0.588, 5.416], [2.005, 10.06, 6.79], [10.455, 9.178, 2.149], [6.684, 8.932, 1.005], [8.696, 7.655, 7.403], [0.079, 11.402, 1.351], [5.712, 6.249, 9.43], [5.521, 3.92, 6.238], [4.075, 8.083, 7.547], [10.955, 4.024, 7.995], [9.105, 4.694, 0.314], [3.115, 3.482, 4.54], [1.645, 4.576, 6.79], [4.86, 1.696, 3.272], [11.286, 9.017, 7.772], [2.308, 4.465, 2.155], [7.706, 4.912, 7.968], [8.089, 6.869, 2.282], [5.142, 4.312, 2.694], [9.031, 10.532, 11.37], [10.378, 8.121, 11.183], [1.945, 9.983, 3.15], [7.474, 2.522, 0.785], [9.245, 5.15, 5.812], [6.685, 0.161, 4.842], [7.73, 3.037, 5.309], [9.691, 9.74, 5.809], [4.038, 5.924, 5.325], [4.333, 1.744, 9.676], [11.095, 3.876, 1.842], [4.206, 7.784, 10.78], [1.997, 3.462, 9.387], [6.034, 5.995, 0.788], [2.099, 6.483, 9.285], [6.348, 6.576, 6.695], [1.372, 9.004, 0.516], [3.639, 8.617, 1.52], [10.629, 6.462, 1.799], [3.385, 2.453, 7.109], [0.003, 10.575, 10.073], [11.365, 6.371, 7.117], [5.417, 10.277, 2.932], [10.568, 2.748, 5.521], [2.155, 1.634, 2.798]], "Ta": [[3.6, 4.157, 6.216], [1.077, 4.928, 8.665], [3.938, 6.787, 8.856], [3.75, 9.768, 6.365], [0.905, 10.557, 8.43], [0.67, 5.246, 2.614], [3.135, 9.469, 10.985], [9.996, 6.238, 11.187], [7.871, 0.749, 0.235], [7.314, 6.719, 8.584], [9.578, 7.778, 2.966], [5.322, 7.208, 5.072], [6.259, 10.42, 8.919], [5.315, 7.666, 1.109], [4.309, 0.943, 11.398], [10.346, 7.869, 6.656], [7.684, 10.235, 5.629], [6.738, 5.36, 2.559], [9.293, 3.105, 1.394], [1.074, 0.175, 2.871], [10.96, 4.499, 6.134], [10.708, 9.922, 0.244], [7.237, 4.707, 6.145], [3.644, 3.112, 2.711]]}}, "run_times": ["melt and quench on the learned potential PET-MAD-S 1.6 (with VASP's single points, to correct its pressure), 6 runs (102 atoms): 5,708 to 9,887 s each on 4 vCPUs (AMD EPYC, Intel Xeon).", "r²SCAN+rVV10 relaxation in VASP, 6 runs (102 atoms): 984 to 4,924 s each on 16 vCPUs (AMD EPYC).", "r²SCAN response to a field in VASP, 4 runs (102 atoms): 1,387 to 3,845 s each on 16 vCPUs (AMD EPYC).", "r²SCAN+rVV10 force constants in VASP, 4 runs (102 atoms): 869 to 1,437 s each on 16 vCPUs (AMD EPYC, Intel Xeon).", "r²SCAN+rVV10 elastic constants in VASP, 6 runs (102 atoms): 1,395 to 2,685 s each on 16 vCPUs (AMD EPYC, Intel Xeon).", "HSE06 levels in VASP, 4 runs (102 atoms): 336 to 405 s each on 16 vCPUs (AMD EPYC).", "r²SCAN optical spectrum in VASP, 4 runs (102 atoms): 515 to 1,138 s each on 16 vCPUs (AMD EPYC, Intel Xeon)."]}